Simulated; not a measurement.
{"formula": "Na2FeReO6", "space_group": "R-3", "property": "Bader charges", "method": {"name": "r²SCAN+U (U = 2.5 eV on Fe), with Bader's analysis of the density", "program": "our DFT code", "known_error": "In our tests on over 100 crystals, our DFT code's and VASP's mean charges of an element differed by 0.01 e in the median, and by about 0.3 e at most, in perchlorates, where our DFT code's match a calculation with all the electrons."}, "notes": ["A Bader charge is not an oxidation state: in a salt it's usually smaller, and in an alloy it also counts how the atoms share the space.", "Our own script averages the atoms' charges, and gives any maximum of the density on a bond between two like atoms of a non-metal or metalloid to those atoms.", "The values leave out spin–orbit coupling.", "The remaining notes are on the crystal's structure and ground state.", "In our tests on oxides, the gap in r²SCAN with a U missed measured ones by 0.5 eV on average, and was about as often too wide as too narrow.", "r²SCAN+U can choose the wrong magnetic order, or give one to a crystal that really has none."], "structure": {"cell": {"a": 5.381, "c": 13.214}, "sites": [["Na", "6c", 0, 0, 0.2512], ["Fe", "3a", 0, 0, 0], ["Re", "3b", 0, 0, 0.5], ["O", "18f", 0.0133, 0.4427, 0.2477]], "relaxed_in": "r²SCAN+U (U = 2.5 eV on Fe)", "starting_structure": "a calculated one from the Alexandria database"}, "values": {"mean_charges_e": {"Na": 0.9, "Fe": 1.99, "Re": 3.14, "O": -1.15}, "mean_basin_volumes_Å3": {"Na": 7.9, "Fe": 7.4, "Re": 8.5, "O": 13.1}}, "ground_state": {"method": "r²SCAN+U", "program": "our DFT code", "energy_above_hull_meV_per_atom": 60, "magnetic_order": "antiferromagnetic"}, "run_times": {"this_property": ["Our DFT code, r²SCAN+U single point with Bader charges (20 atoms, 196 k-points, spin-polarised): 60 s on 16 vCPUs (Intel Xeon)."]}}